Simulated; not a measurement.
{"material": "amorphous Ge₁₅In₁₅Te₇₀", "nominal_atomic_percent": {"Ge": 15.0, "In": 15.0, "Te": 70.0}, "how_its_cells_were_made": "A learned potential (a NEP) cooled 6 melts of about 100 atoms (starting temperature 1200 K) at 0.7 K/ps, under 0.3 GPa, and another, PET-MAD, annealed them. VASP, in r²SCAN+rVV10 without spin, then relaxed each glass's atoms and volume at 0 K. The melts were cooled under a load, which was chosen to bring six trial glasses near their measured densities. So fast a quench leaves more disorder than a real glass has, and the composition may really crystallise or unmix.", "cell": "Number 1 of 6. One cell's values scatter about the glass's.", "atoms_in_the_cell": {"Ge": 15, "In": 14, "Te": 68}, "structure": {"method": "A learned potential's quench, last relaxed in r²SCAN+rVV10 by our DFT code.", "cubic_cell_side_angstrom": 15.052, "positions_angstrom": {"Ge": [[8.15, 13.3, 3.43], [3.7, 9.83, 9.32], [3.79, 12.12, 14.76], [3.74, 5.21, 2.6], [6.29, 1.11, 10.75], [12.06, 11.84, 8.34], [7.06, 6.12, 1.2], [12.5, 1.79, 6.87], [1.29, 11.85, 11.45], [5.06, 4.65, 13.56], [12.48, 11.19, 10.71], [5.62, 0.53, 3.88], [5.18, 1.98, 7.28], [6.5, 5.18, 9.08], [6.46, 12.39, 1.91]], "In": [[8.78, 6.88, 12.24], [1.38, 12.74, 3.24], [2.48, 2.82, 10.42], [12.97, 14.16, 3.03], [12.94, 5.36, 5.33], [11.53, 7.32, 9.23], [14.11, 14.87, 9.76], [4.73, 11.67, 5.25], [0.43, 8.16, 8.42], [1.47, 3.97, 14.87], [11.2, 6.63, 0.72], [13.79, 9.31, 2.49], [9.13, 9.33, 6.75], [10.43, 11.58, 1.07]], "Te": [[3.34, 7.74, 5.52], [14.58, 3.42, 4.15], [4.93, 14.52, 1.57], [11.96, 7.37, 3.57], [9.27, 9.12, 10.54], [14.37, 5.18, 1.14], [13.9, 11.63, 4.11], [1.27, 9.47, 12.55], [4.94, 10.47, 2.73], [1.62, 6.33, 3.72], [7.26, 3.79, 0.18], [7.93, 11.6, 7.99], [12.14, 1.69, 9.54], [6.09, 6.28, 11.59], [8.48, 9.34, 4.01], [11.68, 14.0, 0.54], [1.15, 9.35, 5.96], [10.12, 11.71, 3.97], [7.74, 2.5, 6.75], [4.61, 7.0, 0.89], [14.06, 13.19, 7.5], [8.65, 7.81, 14.99], [4.02, 9.7, 13.42], [5.42, 4.78, 4.56], [13.75, 8.88, 10.78], [2.58, 13.3, 5.66], [2.37, 5.94, 13.11], [0.68, 4.86, 11.18], [3.71, 1.87, 5.11], [1.44, 8.72, 1.93], [10.24, 3.81, 1.08], [0.47, 0.33, 2.57], [13.95, 12.97, 12.0], [11.33, 0.55, 4.82], [12.21, 9.6, 0.19], [7.95, 2.93, 9.74], [10.92, 3.9, 6.64], [9.15, 0.35, 2.24], [3.99, 4.09, 8.33], [1.34, 11.52, 0.69], [6.76, 13.81, 5.59], [9.81, 15.03, 11.57], [12.65, 2.04, 13.3], [7.85, 11.7, 14.89], [0.69, 1.89, 13.21], [7.57, 2.29, 3.66], [1.69, 11.53, 8.89], [12.72, 5.99, 13.41], [2.86, 7.4, 9.65], [10.33, 11.15, 12.15], [5.43, 10.53, 11.15], [1.69, 0.45, 9.28], [10.05, 13.42, 8.17], [13.84, 5.9, 8.02], [4.47, 2.18, 12.38], [11.96, 9.6, 7.05], [5.23, 14.87, 8.77], [1.27, 14.73, 14.87], [2.96, 13.52, 12.55], [9.83, 2.11, 13.45], [5.31, 9.69, 7.22], [7.27, 14.33, 12.35], [3.33, 2.9, 1.56], [7.66, 6.37, 3.76], [8.99, 6.79, 7.93], [10.97, 5.29, 11.36], [0.05, 2.14, 6.54], [12.94, 2.75, 1.07]]}}, "density": {"method": "The volume that VASP's r²SCAN+rVV10 gave after the learned potential's quench.", "known_error": "It was about 4% under the measured density in 32 chalcogenide glasses and films.", "g_per_cm3": 5.54}, "thermal_conductivity": {"method": "Calculated by the harmonic theory of Allen and Feldman, in r²SCAN+rVV10 without spin, by our plane-wave PAW DFT code. That relaxed the cell's atoms again at its volume, to 0.003 eV/Å, and found its force constants by perturbation theory, at 300 eV and Γ. They were interpolated to 4×4×4 wavevectors, with the long-ranged forces of the Born charges. A mode's diffusivity sums its couplings to the others by the heat flux, and we gave that sum's delta function a Gaussian's standard deviation of 0.29 meV, which is four spacings of the lower half of the modes. The modes have Bose–Einstein statistics, and the structure is frozen at every temperature. Anharmonicity, the long free paths of sound waves, any electrons' heat and a film's interfaces are left out.", "known_error": "It usually reads low, and it failed its check on changes. For about 35 chalcogenide glasses and films at room temperature, it gave a median of about 0.75 of the measured value, and 0.6 to 1.15 for eight in ten. Most bulk selenides read about 0.7, as did Ge₂Sb₂Te₅, the best-measured film, while one laboratory's films and two Te-rich glasses mostly read high. It followed the changes among bulk Ge–Ga–Se glasses, but among like tellurides it did worse than assuming none. Other temperatures are unchecked, and many such glasses soften or crystallise below 600 K.", "at_300_k_w_per_m_k": 0.127, "along_x_y_and_z_at_300_k_w_per_m_k": [0.133, 0.127, 0.122], "by_temperature_w_per_m_k": {"100 K": 0.121, "150 K": 0.125, "200 K": 0.126, "250 K": 0.127, "300 K": 0.127, "400 K": 0.128, "500 K": 0.128, "600 K": 0.128}}, "dielectric_response": {"method": "Perturbation theory in r²SCAN+rVV10 by our DFT code, on one shifted k-point, with the ions' part from the harmonic modes at Γ. One soft mode can dominate that part in a cell.", "known_error": "These weren't checked against measurements, and defect levels in a quenched cell's gap can inflate them. In 99 chalcogenide cells the electronic constant was a median 6% above that of a method in VASP, and the static one 9%. In this cell, the program warned that the k-points may be too few for this response.", "electronic_dielectric_constant": 15.4, "static_dielectric_constant": 31.9, "mean_born_charges_e": {"Ge": 2.03, "In": 2.91, "Te": -1.05}}, "run_times": ["r²SCAN+rVV10 relaxation, perturbation theory with a field and Allen–Feldman sums in our DFT code (97 atoms): 2,847 s on 16 vCPUs (AMD EPYC)."]}